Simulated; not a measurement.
{"formula": "Ni5Pt", "space_group": "Cmmm", "property": "electric field gradients and quadrupole couplings", "method": {"name": "r²SCAN", "program": "dft", "known_error": "In our tests on 74 crystals, none a known magnet or with a U, 83 quadrupole couplings lay typically 10% from the measured ones, but small ones can be far off, and in four salts with nearly degenerate d orbitals Fe's Mössbauer splittings were mostly 1.6 to 3 times too large."}, "notes": ["Spin–orbit coupling is left out, which can move the gradients at and beside Pt. In our tests it moved some heavy elements' by next to nothing, and Bi's in Bi₂Se₃ by over half.", "The gradients are those of the magnetic state, whose order, uneven filling of the orbitals or slight distortion can give a site a gradient or an asymmetry that the structure's symmetry forbids.", "The remaining notes are on the crystal's structure and ground state.", "r²SCAN can give a metal moments that are too large, or that the real one lacks, and can choose the wrong order."], "caution": "Some of these results are doubtful; see the notes after them.", "values": {"sites": null}, "structure": {"cell": {"a": 3.586, "b": 10.672, "c": 3.585}, "sites": [["Ni", "2a", 0, 0, 0], ["Ni", "4i", 0, 0.3287, 0], ["Ni", "4j", 0, 0.1712, 0.5], ["Pt", "2c", 0.5, 0, 0.5]], "relaxed_in": "r²SCAN", "starting_structure": "a calculated one from the Alexandria database"}, "ground_state": {"method": "r²SCAN", "program": "dft", "energy_above_hull_meV_per_atom": 8, "magnetic_order": "ferromagnetic"}, "notes_on_the_results": {"notes": ["The gradients are for atoms at rest. Vzz is the tensor's principal value of largest size, in 10²¹ V/m², and η its asymmetry. A site's number counts its element's sites in the structure's order. None is given as a value, since a gradient at Pt didn't settle.", "The gradient at Pt didn't settle, since its Vzz of about −0.18 changes by 0.15 on a coarser mesh of k-points.", "Vzz at other sites: Ni1 −0.84, Ni2 +0.46, Ni3 +0.64 (with η = 0.87, so of unsure sign).", "At another element's site that isn't called unsure, a coarser mesh of k-points may change the gradient by up to a quarter, or by 0.04 × 10²¹ V/m² where it is small."]}, "run_times": {"this_property": ["r²SCAN single point with electric field gradients, 2 runs (6 atoms, spin-polarised, 800 eV cutoff): 63 s (2,700 k-points) and 2.0 min (5,760 k-points) on 16 vCPUs (AMD EPYC)."]}}